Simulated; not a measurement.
{"material": "amorphous SiO₂/largely crystalline HfO₂ with an oxide layer of Tb, at 10.9×10¹⁴ cations/cm²", "family": "thinner and thicker dipole layers between amorphous silica and largely crystalline hafnia", "design": {"dopant": "Tb", "codopant": null, "share": 50, "cations": 12}, "added_cations_1e14_per_cm2": {"Tb": 10.88}, "method": "Learned potentials made this structure. NEP89 quenched the two films, and PET-MAD relaxed them, and then, with every mass set to 25 u, melted the middle of the stack at 5000 K, held it at 3200 K for 4.5 ps, cooled it to 1400 K in 9 ps and then to 100 K, and relaxed it. r²SCAN in our DFT code at 500 eV (PAW, Γ point, dipole correction) then relaxed it for up to 12 steps, towards 0.12 eV/Å. Atoms tagged 0 stayed where the potentials put them, and those tagged 2 moved as one body. The undoped stacks' and crystalline oxides' values were calculated beforehand in our DFT code, with the same PAW files. A threshold shift is the vacuum step of a blank, which is the same stack with a layer of HfO₂, less this stack's. The learned potential is poor for open 4f shells, so it melted Y in place of Tb, and only the DFT relaxation tells the two apart. There Tb is trivalent, with its 4f electrons held in the core, so their levels are left out of the gap. The blank's layer has as many cations as this one. What HSE06 adds to the blank is taken from a blank with eight. No cell was tested for whether bonds still join the silica to the hafnia.", "check_against_measurements": "At this dose the method failed its check. With La, Al and Y, mean shifts from the blank were 0.37 V off, where predicting no shift gives 0.29, though the three came out in the measured order. From the stack with no layer, which wasn't the check's zero, they were 0.20 V off. The measured values were interpolated or scaled from other doses, and the other elements and quantities are unchecked at this one. No measured shift was compared for Tb.", "limits": "There is no silicon channel, gate metal or fixed charge, and the layer was put at the interface by hand. The potentials have no explicit long-range electrostatics. PET-MAD's energies favour large dipoles more than r²SCAN's do, so it probably exaggerates differences between layers. The slab's free faces can set its gap. The melt's height is fixed by an assumed volume for each oxide, which the added thickness mostly repeats.", "note": "This is one small glass. Its step scatters from glass to glass by 0.6 to 1.2 V, depending on the layer, so only the mean of many is a prediction. A state's shares are as our DFT code divides it among the atoms, and another division would give other shares.", "caution": "Some of these results are doubtful; see the notes after them.", "zero_of_the_shifts": "The blank only adds HfO₂ to HfO₂, which should shift nothing, yet its vacuum step lies 0.41 ± 0.05 V from that of the stack with no layer, for an unknown cause. So the zero of these shifts is unsure by about that much, and those from the blank were mostly more negative than the measured ones.", "threshold_shift_of_all_cells_V": {"mean": -0.633, "standard_error": 0.089, "cells": 128, "mean_from_the_stack_with_no_layer": -0.223}, "r2SCAN": {"vacuum_step_hafnia_less_silica_eV": -2.19, "slab_gap_eV": 3.609, "highest_filled_state_shares": {"O": 0.95, "Si": 0.04, "Hf": 0.0, "Tb": 0.01}, "lowest_empty_state_shares": {"O": 0.45, "Si": 0.0, "Hf": 0.51, "Tb": 0.04}, "threshold_shift_V": 0.517, "largest_force_left_eV_per_angstrom": 0.061, "dopants": {"Tb": {"effective_coordination_number": 5.55, "oxygen_bond_angstrom": 2.281, "share_of_its_oxygens_on_Si": 0.52, "share_of_its_oxygens_on_Hf": 0.45}}, "Si_O_Si_bridges": 38, "oxygens_on_one_Si": 20, "O_O_bonds": 0}, "structure_from_the_learned_potentials": {"cell_angstrom": [10.5, 10.5, 31.0], "elements": "O O O O O Si Si O Si Si Si Si O O O O O O Si O O O Si O Si Si O Si Si O O O O O O Si O O O O Si O O O O Si Si Si O O O Si Si Si O O O O O O O Si O O O Si O O Si Si O O Hf O O O Hf Hf O O O O Hf O O Hf O O Hf O Hf O O O Hf O O O O O Hf Hf O O O O O O O Hf O O O O O O O Hf Hf Hf Hf O O O O O Hf O O Hf Hf O O Hf Hf O O Hf Hf O Hf Hf O O O Tb O Tb O O Tb O Tb Tb O O O Tb O O O O O O O O O Tb Tb O Tb Tb Tb Tb", "tags": "000111011101001011000011101100111010001100010100101011000010011110001111122112112121112111222211122221122222211211121122211122222212112112111221111111111111111111111111111111", "positions_angstrom": [[0.65, 7.372, 8.916], [7.923, 1.244, 9.145], [8.606, 9.774, 6.132], [1.503, 4.167, 13.935], [2.679, 10.489, 11.575], [7.804, 6.968, 10.278], [7.054, 9.508, 6.575], [6.511, 7.686, 11.029], [7.998, 2.871, 9.56], [5.309, 6.817, 11.724], [3.577, 5.791, 7.507], [2.654, 0.177, 13.193], [9.646, 9.429, 8.44], [1.666, 3.479, 5.58], [8.952, 8.055, 10.398], [0.365, 2.667, 7.678], [2.025, 5.468, 11.649], [4.049, 3.965, 10.885], [6.63, 6.561, 7.31], [2.725, 1.775, 7.202], [2.504, 6.864, 6.908], [7.392, 6.573, 8.755], [1.349, 2.646, 14.523], [0.392, 1.18, 11.598], [5.516, 3.756, 11.583], [6.426, 0.661, 8.882], [5.682, 0.377, 10.277], [8.751, 5.606, 12.856], [10.016, 9.482, 6.872], [9.395, 3.806, 5.807], [9.144, 3.066, 10.613], [8.294, 5.809, 11.284], [1.874, 9.617, 14.165], [0.58, 0.2, 6.689], [8.826, 9.517, 15.1], [1.262, 1.297, 7.691], [8.175, 3.65, 8.12], [7.003, 2.709, 5.881], [6.57, 3.334, 10.412], [8.383, 4.069, 13.223], [0.353, 3.848, 6.532], [1.536, 0.612, 9.12], [5.041, 6.431, 7.599], [5.172, 3.728, 15.943], [3.737, 4.37, 6.761], [1.406, 5.611, 13.178], [5.783, 1.675, 6.19], [3.136, 2.977, 6.196], [7.885, 6.477, 13.957], [4.432, 2.27, 5.463], [4.228, 0.008, 13.637], [7.929, 3.869, 6.534], [3.195, 5.315, 10.521], [1.291, 0.241, 10.702], [6.676, 9.743, 8.148], [6.801, 7.912, 6.405], [5.627, 1.62, 7.825], [6.175, 0.134, 5.749], [4.76, 7.876, 12.779], [0.434, 5.36, 7.148], [0.163, 8.031, 6.455], [10.261, 8.523, 9.61], [0.669, 9.241, 10.692], [5.786, 5.338, 12.244], [4.172, 6.6, 10.643], [0.928, 6.899, 7.361], [2.892, 5.455, 8.939], [7.207, 5.324, 6.423], [7.547, 10.346, 14.479], [1.888, 5.246, 18.282], [10.323, 6.026, 13.039], [0.318, 4.747, 18.162], [10.193, 2.9, 19.52], [1.636, 0.148, 23.524], [10.38, 8.253, 25.534], [5.24, 3.873, 19.603], [5.525, 0.103, 18.09], [3.383, 1.564, 24.007], [8.794, 6.506, 19.577], [10.496, 0.77, 21.781], [6.885, 0.195, 25.479], [2.284, 1.027, 19.497], [10.381, 6.813, 24.01], [2.948, 3.999, 18.412], [9.996, 4.148, 21.226], [8.652, 5.593, 21.417], [5.132, 7.928, 23.72], [3.331, 6.617, 21.892], [1.837, 0.089, 21.298], [6.804, 1.389, 21.805], [5.133, 9.401, 25.109], [8.644, 5.399, 23.524], [3.382, 0.195, 25.48], [8.629, 7.925, 23.722], [3.446, 2.76, 20.066], [3.393, 1.4, 21.841], [9.467, 7.151, 16.803], [6.879, 8.254, 25.537], [5.132, 2.679, 23.717], [6.884, 5.444, 25.479], [5.133, 4.15, 25.108], [1.464, 5.062, 21.478], [1.493, 3.288, 20.405], [10.385, 5.444, 25.484], [3.383, 5.446, 25.482], [3.383, 8.255, 25.535], [8.644, 0.148, 23.524], [1.635, 5.398, 23.525], [10.385, 0.193, 25.482], [8.716, 5.429, 17.684], [3.489, 4.166, 21.527], [8.633, 2.676, 23.722], [1.819, 6.169, 19.719], [8.998, 9.251, 19.908], [0.874, 9.267, 17.097], [1.632, 7.926, 23.724], [6.702, 9.078, 17.651], [3.314, 7.848, 20.336], [3.381, 6.815, 24.009], [6.88, 6.815, 24.01], [1.633, 9.4, 25.11], [4.098, 0.481, 16.789], [2.057, 6.799, 14.092], [4.899, 6.566, 19.742], [5.137, 0.152, 23.524], [10.384, 3.003, 25.531], [8.633, 9.399, 25.109], [6.881, 3.005, 25.533], [1.635, 2.676, 23.72], [1.635, 4.149, 25.109], [8.559, 0.06, 21.348], [3.385, 3.004, 25.534], [6.836, 6.655, 21.796], [5.236, 5.249, 21.299], [6.882, 1.566, 24.009], [10.458, 6.542, 21.92], [4.765, 9.249, 19.561], [8.636, 4.15, 25.109], [5.133, 10.455, 21.421], [8.723, 1.65, 20.167], [6.877, 2.599, 19.978], [10.384, 1.563, 24.008], [5.134, 5.4, 23.523], [7.07, 4.187, 21.292], [3.457, 9.3, 21.757], [6.876, 7.886, 19.598], [8.17, 4.274, 16.133], [6.552, 4.626, 14.489], [5.104, 1.31, 19.841], [7.124, 1.192, 15.292], [1.775, 0.755, 17.374], [2.654, 6.243, 17.273], [0.227, 8.404, 15.261], [7.248, 7.734, 15.893], [6.805, 9.39, 21.288], [1.565, 8.914, 20.1], [2.382, 1.758, 13.545], [8.52, 2.207, 16.662], [2.207, 2.386, 15.887], [10.318, 2.147, 14.558], [7.722, 0.29, 12.905], [8.405, 3.715, 18.819], [6.886, 6.249, 17.708], [6.336, 9.246, 14.527], [5.265, 6.623, 15.532], [6.886, 1.583, 18.088], [10.387, 1.815, 17.836], [5.792, 9.891, 12.114], [9.191, 2.064, 12.486], [5.527, 2.976, 13.013], [3.841, 8.041, 14.654], [10.436, 8.112, 18.857], [4.415, 1.944, 15.032], [4.778, 5.287, 17.451]]}, "structure_after_r2SCAN": {"cell_angstrom": [10.5, 10.5, 31.0], "elements": "O O O O O Si Si O Si Si Si Si O O O O O O Si O O O Si O Si Si O Si Si O O O O O O Si O O O O Si O O O O Si Si Si O O O Si Si Si O O O O O O O Si O O O Si O O Si Si O O Hf O O O Hf Hf O O O O Hf O O Hf O O Hf O Hf O O O Hf O O O O O Hf Hf O O O O O O O Hf O O O O O O O Hf Hf Hf Hf O O O O O Hf O O Hf Hf O O Hf Hf O O Hf Hf O Hf Hf O O O Tb O Tb O O Tb O Tb Tb O O O Tb O O O O O O O O O Tb Tb O Tb Tb Tb Tb", "tags": "000111011101001011000011101100111010001100010100101011000010011110001111122112112121112111222211122221122222211211121122211122222212112112111221111111111111111111111111111111", "positions_angstrom": [[0.65, 7.372, 8.916], [7.923, 1.244, 9.145], [8.606, 9.774, 6.132], [1.796, 4.261, 13.868], [2.885, 10.417, 11.408], [7.903, 6.982, 10.222], [7.054, 9.508, 6.575], [6.626, 7.657, 11.017], [8.106, 2.844, 9.523], [5.406, 6.829, 11.72], [3.577, 5.791, 7.507], [3.068, 0.272, 12.974], [9.646, 9.429, 8.44], [1.666, 3.479, 5.58], [8.982, 8.131, 10.408], [0.365, 2.667, 7.678], [2.182, 5.446, 11.565], [4.217, 3.972, 10.807], [6.63, 6.561, 7.31], [2.725, 1.775, 7.202], [2.504, 6.864, 6.908], [7.392, 6.573, 8.755], [1.776, 2.693, 14.309], [0.665, 1.179, 11.653], [5.686, 3.792, 11.49], [6.426, 0.661, 8.882], [5.673, 0.424, 10.26], [9.063, 5.671, 12.62], [10.016, 9.482, 6.872], [9.395, 3.806, 5.807], [9.338, 3.0, 10.482], [8.54, 5.779, 11.073], [2.389, 9.78, 14.077], [0.58, 0.2, 6.689], [9.294, 9.57, 14.689], [1.262, 1.297, 7.691], [8.175, 3.65, 8.12], [7.003, 2.709, 5.881], [6.738, 3.37, 10.36], [8.782, 4.142, 13.04], [0.353, 3.848, 6.532], [1.536, 0.612, 9.12], [5.041, 6.431, 7.599], [5.726, 3.718, 15.789], [3.737, 4.37, 6.761], [1.637, 5.66, 13.07], [5.783, 1.675, 6.19], [3.136, 2.977, 6.196], [8.173, 6.574, 13.641], [4.432, 2.27, 5.463], [4.653, 0.237, 13.306], [7.929, 3.869, 6.534], [3.345, 5.309, 10.463], [1.438, 0.208, 10.687], [6.676, 9.743, 8.148], [6.801, 7.912, 6.405], [5.627, 1.62, 7.825], [6.175, 0.134, 5.749], [4.914, 7.842, 12.838], [0.434, 5.36, 7.148], [0.163, 8.031, 6.455], [10.302, 8.554, 9.611], [0.734, 9.242, 10.699], [5.954, 5.355, 12.149], [4.294, 6.612, 10.61], [0.928, 6.899, 7.361], [2.892, 5.455, 8.939], [7.207, 5.324, 6.423], [8.02, 10.425, 14.127], [2.562, 5.467, 17.77], [10.597, 6.156, 12.888], [1.009, 4.987, 17.623], [10.89, 2.961, 19.13], [2.362, 0.326, 23.031], [11.106, 8.431, 25.041], [5.943, 4.023, 19.152], [6.197, 0.238, 17.651], [4.109, 1.742, 23.514], [9.498, 6.61, 19.14], [11.222, 1.012, 21.275], [7.61, 0.373, 24.986], [2.985, 1.206, 19.054], [11.107, 6.991, 23.518], [3.622, 4.246, 17.974], [10.727, 4.272, 20.822], [9.366, 5.696, 20.945], [5.858, 8.105, 23.227], [4.007, 6.782, 21.416], [2.552, 0.262, 20.826], [7.5, 1.557, 21.333], [5.858, 9.579, 24.616], [9.369, 5.577, 23.032], [4.108, 0.373, 24.987], [9.355, 8.103, 23.23], [4.133, 2.937, 19.587], [4.107, 1.578, 21.36], [10.015, 7.261, 16.355], [7.604, 8.432, 25.044], [5.858, 2.857, 23.224], [7.61, 5.622, 24.986], [5.858, 4.328, 24.615], [2.183, 5.243, 20.992], [2.205, 3.486, 19.916], [11.111, 5.622, 24.991], [4.108, 5.624, 24.989], [4.109, 8.433, 25.042], [9.369, 0.326, 23.032], [2.361, 5.576, 23.032], [11.11, 0.371, 24.989], [9.373, 5.549, 17.25], [4.197, 4.335, 21.051], [9.359, 2.854, 23.229], [2.494, 6.385, 19.211], [9.751, 9.334, 19.529], [1.515, 9.19, 16.703], [2.358, 8.104, 23.231], [7.393, 9.23, 17.28], [4.024, 8.04, 19.888], [4.107, 6.993, 23.516], [7.606, 6.993, 23.518], [2.359, 9.578, 24.617], [4.675, 0.484, 16.439], [2.286, 6.856, 13.96], [5.586, 6.724, 19.318], [5.863, 0.33, 23.031], [11.11, 3.181, 25.039], [9.359, 9.577, 24.616], [7.607, 3.183, 25.04], [2.361, 2.854, 23.227], [2.361, 4.327, 24.616], [9.273, 0.182, 20.89], [4.111, 3.182, 25.041], [7.563, 6.804, 21.328], [5.953, 5.401, 20.84], [7.608, 1.744, 23.516], [11.179, 6.72, 21.414], [5.457, 9.408, 19.129], [9.362, 4.328, 24.616], [5.836, 10.629, 20.947], [9.387, 1.731, 19.691], [7.578, 2.722, 19.502], [11.11, 1.741, 23.515], [5.86, 5.578, 23.03], [7.774, 4.333, 20.812], [4.164, 9.47, 21.316], [7.614, 8.024, 19.172], [8.707, 4.404, 15.787], [6.947, 4.674, 14.269], [5.791, 1.47, 19.369], [7.858, 1.399, 14.778], [2.382, 0.691, 16.989], [3.349, 6.489, 16.766], [0.678, 8.474, 14.82], [7.776, 7.823, 15.529], [7.51, 9.57, 20.836], [2.298, 9.119, 19.606], [2.751, 1.875, 13.251], [9.226, 2.334, 16.229], [2.721, 2.44, 15.617], [10.759, 2.183, 14.433], [8.078, 0.21, 12.516], [9.156, 3.826, 18.42], [7.556, 6.396, 17.385], [6.749, 9.443, 14.366], [5.816, 6.602, 15.291], [7.565, 1.705, 17.639], [11.073, 1.877, 17.48], [6.109, 9.797, 11.978], [9.41, 2.076, 12.388], [5.805, 3.034, 12.912], [4.068, 7.838, 14.833], [11.17, 8.111, 18.479], [4.827, 2.034, 14.741], [5.498, 5.379, 17.195]]}, "notes_on_the_results": {"known_limit": "Where our DFT code holds a lanthanide's 4f shell in the core, it uses pslibrary's PAW files with an added f projector. That projector was set by agreement with VASP, so a repeat in VASP isn't wholly independent. "}, "run_times": ["melt and quench of 2 cells with the learned potential PET-MAD, 64 runs (174 atoms): 2,714 to 5,619 s each on 4 vCPUs (AMD EPYC, Intel Xeon).", "r²SCAN relaxation in our DFT code, 128 runs (174 atoms): 144 to 793 s each on 16 vCPUs (AMD EPYC, Intel Xeon).", "HSE06 single point in our DFT code, 4 runs (174 atoms): 538 to 1,112 s each on 16 vCPUs (AMD EPYC, Intel Xeon)."]}